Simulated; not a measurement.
{"formula": "Cu2MgSnS4", "space_group": "I-42m", "property": "self-trapping of a carrier as a small polaron", "of": {"carrier": "hole"}, "method": {"name": "r²SCAN supercell at one k-point, searched from several distortions in PBEsol, with the carrier's self-interaction avoided by taking its energy from an orbital of the distorted, neutral cell and its forces from a run with a twentieth of it", "program": "VASP 6.6.1, with our DFT code for the permittivities", "known_error": "In 34 cases in oxides and halides, of which only three were free holes, it agreed with measurement on whether a carrier traps itself."}, "notes": ["A starting distortion around a single atom was calculated for Cu and S, and for no other element.", "The values leave out spin–orbit coupling.", "The remaining notes are on the crystal's structure and ground state.", "r²SCAN puts Cu's and Ag's filled d levels too high, so such a compound's gap is typically 0.6 to 1.1 eV too narrow, and can close."], "values": {"trapping_energy_eV": 0.0}, "structure": {"cell": {"a": 5.523, "c": 10.813}, "sites": [["Cu", "4d", 0, 0.5, 0.25], ["Mg", "2a", 0, 0, 0], ["Sn", "2b", 0, 0, 0.5], ["S", "8i", 0.2484, 0.2484, 0.3641]], "relaxed_in": "r²SCAN", "starting_structure": "a calculated one, made by putting other elements into a structure from the Materials Project or the Crystallography Open Database and relaxing it with the learned potential PET-OMat"}, "ground_state": {"method": "r²SCAN", "program": "our DFT code", "energy_above_hull_meV_per_atom": 19, "magnetic_order": "none"}, "notes_on_the_results": {"notes": ["The supercell has 48 atoms, and its images lie 10.3 Å apart. In that cell, at one mean-value k-point, away from Γ, VASP relaxed six starting distortions with PBEsol, in which none bound the hole, and then the likeliest of them with r²SCAN. In r²SCAN, at that k-point, the undistorted cell's highest filled orbital is 71% on Cu and 28% on S, counting only what lies within spheres about the atoms.", "No self-trapped hole was found. From the likeliest starting structure it spread too far to count as localised in both functionals, even when the forces that it exerts on the atoms were artificially increased. So the trapping energy is given as 0. A large polaron, wider than the cell, isn't ruled out."]}, "run_times": {"this_property": ["Our DFT code, r²SCAN DFPT Γ-point phonons, permittivity and Born charges with their ground state (8 atoms, 245 k-points, 980-point k-mesh for the density and further k-points of its own for the field's response): 80 s on 16 vCPUs (AMD EPYC)."]}}